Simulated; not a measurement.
{"property": "hyperfine couplings of a paramagnetic defect, as ESR and ENDOR would see them", "host": "4H-SiC", "formula": "SiC", "defect": "C on a site of Si next to vanadium (V, which isn't a vacancy) on a site of Si", "symbol": "C_Si–V_Si", "charge": 0, "spin_S": "1/2", "lies_on": "the quasi-cubic site of Si and the quasi-cubic site of Si", "method": "Every coupling is calculated by DFT, and not measured, in the plane-wave PAW program VASP 6.6.1 (a patched build), with the tensors as in Szász, Hornos, Marsman and Gali (Phys. Rev. B 88, 075202). Each is under its method's name: the screened hybrid HSE06; DD-PBE0, an unscreened hybrid with a share of 1/ε∞ = 0.151 of exact exchange (with ε∞ from r²SCAN in our DFT code); the meta-GGA r²SCAN; or the GGA PBEsol. With less exact exchange a trapped carrier tends to spread further. The cell has 160 sites, on r²SCAN's lattice from our DFT code, with the Γ point alone, a cutoff of 400 eV and the PAW files C, Si_GW and V_pv. The starting structure and the spin came from an earlier search over sites, shapes and spins, in r²SCAN and HSE06 in our DFT code. HSE06 relaxed it at that spin, aiming at forces under 0.05 eV/Å. Each method was then made self-consistent at that one structure and spin, from HSE06's orbitals. To show the one k-point's error, which is probably smaller in the hybrids, PBEsol was also run on a 2×2×2 Monkhorst–Pack mesh. The contact term includes VASP's perturbative term for the core's polarisation at C and V, which VASP finds with a GGA's potential in every method. It leaves out the frozen core's polarisation at Si. The calculation is scalar-relativistic, with no spin–orbit coupling, and so has no g shift and no orbital term. It has no vibrations either. Nuclear spins, moments and abundances are from EasySpin's table, after Stone (IAEA INDC(NDS)-0658 and 0650). For V the quadrupole moment is from Stone's later table (INDC(NDS)-0833).", "lab_check": "For transition-metal guests' own nuclei, the method missed its check against 28 measured couplings: HSE06's median error in a coupling's size was 39%, with 8 within 30%. DD-PBE0's was 39%, r²SCAN's 51% and PBEsol's 48%. Even the 16 d³ and d⁵ ions of V to Fe, which have little orbital moment, were all too small in size in HSE06, by 30 to 57%. The 5 d⁷ and d⁸ ions of Co, Ni and Cu, whose orbital term is left out, were all too large, by 15 to 216%. For nuclei other than transition-metal guests' own, the method passed its check against 73 measured couplings of 45 centres: HSE06's median error in a coupling's size was 7%, with 65 within 30%. DD-PBE0's was 7%, r²SCAN's 10% and PBEsol's 19%. HSE06's median error in 16 measured quadrupole couplings' sizes was 8%, and 58 of 71 centres had the point group of their source's model. Signs weren't checked, and many of the measured values were read from abstracts or from others' tables. Another 8 measured centres have no finished calculation.", "known_error": "In tests in HSE06 on a few centres, the largest coupling of the atom with the most spin changed by up to 7% in a cell twice as large (5 centres, in SiC, AlN, Si₃N₄ and HfO₂), by up to 3% with a higher cutoff and finer grids (9 centres), and by under 1% when relaxed further (10). In the first two of those tests, weaker couplings changed by up to 11% and 6%. All of those were at the Γ point. For five more centres in smaller cells of InGaZnO₄, In₂O₃ and ZnO, three of them at a mean-value point, the higher cutoff and finer grids changed none by over 4%. In narrower gaps the spin reaches further, and the errors are larger: for Se⁺ in Si, in PBEsol, 512 sites on a mesh changed the nearest Si's coupling by about 20%, and a weaker one by over a factor of two. Each PAW file was tested on a few small radicals or free ions, against all-electron X2C in PySCF in the same functional, with the coupling's operator by our own code. Each isotope below has VASP's error in a for the worst test with s-like spin, and for the worst with pure p or d spin, whose a comes from polarisation alone, where there was such a test. Those errors are percentages of the all-electron HSE06 value, and a positive one lies on the side away from zero. With p or d spin, much of r²SCAN's and PBEsol's difference from HSE06 in a is this error in the core's treatment, so b and the atoms' spins compare the functionals more fairly. The field gradients weren't tested in that way. Quadrupole couplings of B, Zn, Ga, Ge and In may be somewhat off. Searching 61 defects again, with three times the random moves, found a lower state at 7 of their 183 stable charges (4%).", "definitions": "Couplings are for H = S·A·I, with the state's whole spin S, and include the sign of the isotope's magnetic moment. The isotropic part a is the contact term. The axial part b is half of the dipolar principal value of largest size, so an axial tensor has a + 2b along its axis and a − b across it. At g = 2, 28.0 MHz splits a line by 1 mT. Vzz is the electric field gradient's principal value of largest size, and η is |Vxx − Vyy|/|Vzz|. In the methods other than HSE06, b and Vzz are from the principal values whose axes lie nearest to HSE06's. An atom's spin is the net spin, in electrons, of all the space that is nearer to it than to any other atom, so a vacancy's is shared among its neighbours. The parts by angular momentum are those within its PAW sphere, which misses much of a diffuse orbital and can take in some of a neighbour's. Places are in Å from the defect's middle. They and the axes are in the Cartesian frame of the primitive cell below. A small v is a vacancy.", "notes": ["Spin lies in the d shell of V. Except in high-spin d⁵ and octahedral d³, the missing orbital term can change its couplings by up to a factor of three, or even their sign."], "structure_in_HSE06": {"in_words": "One V lies on a 4-fold site of Si, with 4 C at 1.96 to 1.99 Å. One C lies on a 4-fold site of Si, with 4 C at 1.62 to 1.67 Å. Those two atoms are 3.07 Å apart.", "atoms_as_element_x_y_z_spin": ["V 1.53 0.00 -0.04 1.03", "C -1.53 0.00 0.04 0.01", "C -0.23 0.79 -0.52 -0.03", "C -2.88 0.78 -0.52 0.00", "C -1.50 -1.58 -0.52 0.00", "C -1.51 0.00 1.70 0.00", "C 1.61 -1.86 -0.63 -0.01", "C 3.20 0.91 -0.62 -0.02", "C 1.59 0.01 1.95 -0.01"]}, "spin_on_all_atoms_by_element": {"HSE06": {"C": -0.07, "Si": 0.05, "V": 1.02}, "DD-PBE0": {"C": -0.04, "Si": 0.06, "V": 0.98}, "r²SCAN": {"C": -0.04, "Si": 0.07, "V": 0.97}, "PBEsol": {"C": 0.02, "Si": 0.09, "V": 0.89}, "PBEsol on the mesh": {"C": 0.02, "Si": 0.08, "V": 0.9}}, "isotopes": {"⁵¹V": {"I": "7/2", "γ/2π_MHz/T": 11.213, "Q_barn": -0.052, "natural_abundance_percent": 99.75, "tests_on_radicals": {"with pure d spin": {"all_electron_a_in_HSE06_MHz": -278, "VASP's_error_percent": {"HSE06": 1, "PBEsol": 5}}}}, "¹³C": {"I": "1/2", "γ/2π_MHz/T": 10.708, "natural_abundance_percent": 1.07, "tests_on_radicals": {"with s-like spin": {"all_electron_a_in_HSE06_MHz": 288, "VASP's_error_percent": {"HSE06": 1, "r²SCAN": 9, "PBEsol": 5}}, "with pure p spin": {"all_electron_a_in_HSE06_MHz": 83.2, "VASP's_error_percent": {"HSE06": 5, "r²SCAN": 40, "PBEsol": 19}}, "VASP's_error_in_b_in_HSE06_percent": 3}}, "²⁹Si": {"I": "1/2", "γ/2π_MHz/T": -8.465, "natural_abundance_percent": 4.6832, "tests_on_radicals": {"with s-like spin": {"all_electron_a_in_HSE06_MHz": -416, "VASP's_error_percent": {"HSE06": 1, "r²SCAN": -5, "PBEsol": 2}}, "with pure p spin": {"all_electron_a_in_HSE06_MHz": -145, "VASP's_error_percent": {"HSE06": 3, "r²SCAN": -15, "PBEsol": 8}}, "VASP's_error_in_b_in_HSE06_percent": -1}}}, "about_the_shells": "No symmetry was imposed on the runs. The approximate point group has those of the crystal's operations that keep the nearby atoms within 0.07 Å (0.2 Å in a flexible network, if its bonds match), and the main spins and their couplings within 15%, in HSE06 or on a mesh if one was run. Spins and tensors are averaged over it, since the supercell and its k-point often have less symmetry than the defect. Where they split like nuclei by more than that, the group found is too low. A shell is the nuclei of one element that lie about as far from the defect's middle and whose principal values match within about 5% of the largest, by symmetry or by chance. Its values are their mean, and its place, neighbours and axis are those of one of them. Only the defect's own atoms, those with the most spin and the most strongly coupled are given, and none that lies nearly as close to the defect's image in the next cell. The values are for one frozen structure, whose spin can be gathered on fewer atoms than ESR finds. A real centre that hops or tunnels between like distortions shows their average, and one on another of the host's sites may differ.", "approximate_point_group": "C1", "shells": [{"nucleus": "⁵¹V", "count": 1, "role": "the defect's own and the one with the most spin in HSE06", "place_Å": "1.53 0.00 -0.03", "neighbours": "4 C at 1.96 to 1.99 Å", "spin_on_each_atom": {"HSE06": 1.025, "DD-PBE0": 0.982, "r²SCAN": 0.97, "PBEsol": 0.892, "PBEsol on the mesh": 0.899}, "spin_in_its_sphere_in_HSE06": {"s": 0.01, "d": 0.993}, "isotropic_a_MHz": {"HSE06": -53.5, "DD-PBE0": -51.7, "PBEsol": -49.6, "PBEsol on the mesh": -48.2}, "core's_part_of_a_in_HSE06_MHz": -252, "axial_b_MHz": {"HSE06": 87.4, "DD-PBE0": 84.7, "r²SCAN": 74.6, "PBEsol": 75.8, "PBEsol on the mesh": 78.1}, "principal_values_in_HSE06_MHz": [-183, 121, -98.6], "axis_of_b_in_HSE06": "-0.08 0.81 -0.59", "quadrupole_coupling_eQVzz/h_MHz": {"HSE06": 5.77, "DD-PBE0": 5.58, "r²SCAN": 4.92, "PBEsol": 4.85, "PBEsol on the mesh": 4.98}, "η_in_HSE06": 0.62}, {"nucleus": "¹³C", "count": 1, "role": "the defect's own", "place_Å": "-1.53 0.00 0.03", "from_the_nearest_atom_with_the_most_spin_Å": 3.07, "neighbours": "4 C at 1.62 to 1.67 Å", "spin_on_each_atom": {"HSE06": 0.013, "DD-PBE0": 0.015, "r²SCAN": 0.019, "PBEsol": 0.019, "PBEsol on the mesh": 0.019}, "spin_in_its_sphere_in_HSE06": {"s": 0.003, "p": 0.008}, "isotropic_a_MHz": {"HSE06": 21.8, "DD-PBE0": 26.3, "r²SCAN": 35.4, "PBEsol": 44.0, "PBEsol on the mesh": 40.2}, "core's_part_of_a_in_HSE06_MHz": -1.28, "axial_b_MHz": {"HSE06": 1.68, "DD-PBE0": 1.76, "r²SCAN": 1.99, "PBEsol": 1.87, "PBEsol on the mesh": 1.97}, "principal_values_in_HSE06_MHz": [25.2, 20.3, 20.0], "axis_of_b_in_HSE06": "0.93 0.30 -0.20"}, {"nucleus": "²⁹Si", "count": 1, "place_Å": "1.59 -1.81 -2.50", "from_the_nearest_atom_with_the_most_spin_Å": 3.06, "neighbours": "4 C at 1.87 to 1.89 Å", "spin_on_each_atom": {"HSE06": 0.01, "DD-PBE0": 0.011, "r²SCAN": 0.011, "PBEsol": 0.012, "PBEsol on the mesh": 0.012}, "spin_in_its_sphere_in_HSE06": {"s": 0.004, "p": 0.005}, "isotropic_a_MHz": {"HSE06": -35.8, "DD-PBE0": -38.8, "r²SCAN": -42.4, "PBEsol": -46.1, "PBEsol on the mesh": -44.6}, "axial_b_MHz": {"HSE06": -2.15, "DD-PBE0": -2.12, "r²SCAN": -2.11, "PBEsol": -1.93, "PBEsol on the mesh": -2.04}, "principal_values_in_HSE06_MHz": [-40.0, -33.9, -33.3], "axis_of_b_in_HSE06": "0.04 0.14 0.99"}, {"nucleus": "²⁹Si", "count": 1, "place_Å": "1.59 1.78 2.55", "from_the_nearest_atom_with_the_most_spin_Å": 3.14, "neighbours": "4 C at 1.87 to 1.89 Å", "spin_on_each_atom": {"HSE06": 0.01, "DD-PBE0": 0.011, "r²SCAN": 0.012, "PBEsol": 0.012, "PBEsol on the mesh": 0.012}, "spin_in_its_sphere_in_HSE06": {"s": 0.003, "p": 0.006}, "isotropic_a_MHz": {"HSE06": -29.2, "DD-PBE0": -31.2, "r²SCAN": -35.1, "PBEsol": -35.5, "PBEsol on the mesh": -36.9}, "axial_b_MHz": {"HSE06": -2.19, "DD-PBE0": -2.24, "r²SCAN": -2.31, "PBEsol": -2.27, "PBEsol on the mesh": -2.27}, "principal_values_in_HSE06_MHz": [-33.6, -27.2, -26.9], "axis_of_b_in_HSE06": "0.02 0.91 0.42"}, {"nucleus": "²⁹Si", "count": 1, "place_Å": "4.69 -0.01 0.03", "from_the_nearest_atom_with_the_most_spin_Å": 3.15, "neighbours": "4 C at 1.87 to 1.89 Å", "spin_on_each_atom": {"HSE06": 0.008, "DD-PBE0": 0.009, "r²SCAN": 0.01, "PBEsol": 0.011, "PBEsol on the mesh": 0.011}, "spin_in_its_sphere_in_HSE06": {"s": 0.003, "p": 0.005, "d": -0.001}, "isotropic_a_MHz": {"HSE06": -23.0, "DD-PBE0": -25.6, "r²SCAN": -30.4, "PBEsol": -33.5, "PBEsol on the mesh": -32.1}, "axial_b_MHz": {"HSE06": -1.84, "DD-PBE0": -1.93, "r²SCAN": -2.09, "PBEsol": -2.18, "PBEsol on the mesh": -2.13}, "principal_values_in_HSE06_MHz": [-26.7, -21.4, -21.0], "axis_of_b_in_HSE06": "0.89 -0.38 0.24"}, {"nucleus": "¹³C", "count": 1, "place_Å": "-0.23 0.79 -0.52", "from_the_nearest_atom_with_the_most_spin_Å": 1.99, "neighbours": "1 C at 1.62 Å, 2 Si at 1.93 to 1.94 Å and 1 V at 1.99 Å", "spin_on_each_atom": {"HSE06": -0.03, "DD-PBE0": -0.021, "r²SCAN": -0.022, "PBEsol": -0.007, "PBEsol on the mesh": -0.007}, "spin_in_its_sphere_in_HSE06": {"s": -0.004, "p": -0.029}, "isotropic_a_MHz": {"HSE06": -22.5, "DD-PBE0": -18.8, "r²SCAN": -19.6, "PBEsol": -14.2, "PBEsol on the mesh": -13.3}, "core's_part_of_a_in_HSE06_MHz": 5.81, "axial_b_MHz": {"HSE06": -1.5, "DD-PBE0": -0.99, "r²SCAN": -1.14, "PBEsol": -0.35, "PBEsol on the mesh": -0.3}, "principal_values_in_HSE06_MHz": [-25.5, -22.3, -19.6]}, {"nucleus": "²⁹Si", "count": 1, "caution": "Some of these results are doubtful; see the notes after them.", "place_Å": "3.14 -2.68 0.03", "from_the_nearest_atom_with_the_most_spin_Å": 3.13, "neighbours": "4 C at 1.86 to 1.89 Å", "spin_on_each_atom": {"HSE06": 0.006, "DD-PBE0": 0.006, "r²SCAN": 0.008, "PBEsol": 0.009, "PBEsol on the mesh": 0.006}, "spin_in_its_sphere_in_HSE06": {"s": 0.002, "p": 0.003}, "isotropic_a_MHz": {"HSE06": -20.2, "DD-PBE0": -22.5, "r²SCAN": -26.7, "PBEsol": -32.1, "PBEsol on the mesh": -17.9}, "axial_b_MHz": {"HSE06": -1.02, "DD-PBE0": -1.07, "r²SCAN": -1.16, "PBEsol": -1.27, "PBEsol on the mesh": -1.07}, "principal_values_in_HSE06_MHz": [-22.3, -19.5, -18.9], "axis_of_b_in_HSE06": "0.89 -0.43 0.15", "notes_on_the_results": {"caution": ["Between the one k-point and the mesh, PBEsol differs by over a third in this shell's largest hyperfine coupling, so every method is rough there."]}}, {"nucleus": "¹³C", "count": 1, "place_Å": "1.59 0.01 1.95", "from_the_nearest_atom_with_the_most_spin_Å": 1.99, "neighbours": "3 Si at 1.87 to 1.88 Å and 1 V at 1.99 Å", "spin_on_each_atom": {"HSE06": -0.014, "DD-PBE0": -0.009, "r²SCAN": -0.009, "PBEsol": -0.004, "PBEsol on the mesh": -0.003}, "spin_in_its_sphere_in_HSE06": {"s": -0.003, "p": -0.017}, "isotropic_a_MHz": {"HSE06": -19.7, "DD-PBE0": -17.3, "r²SCAN": -15.9, "PBEsol": -14.5, "PBEsol on the mesh": -15.1}, "core's_part_of_a_in_HSE06_MHz": 3.21, "axial_b_MHz": {"HSE06": 0.99, "DD-PBE0": 0.91, "r²SCAN": 1.09, "PBEsol": 0.82, "PBEsol on the mesh": 0.82}, "principal_values_in_HSE06_MHz": [-21.4, -20.0, -17.7], "axis_of_b_in_HSE06": "-0.07 0.91 0.40"}], "agreement_between_methods": {"about": "Each is against HSE06. The overlap is 1 − Σ|s − s′|/Σ(|s| + |s′|) over all atoms, and is 1 where their spins are the same. The counts and the mean are over the shells above that have a principal value of 5 MHz or more in HSE06, and the mean is of the changes' sizes, in the principal value whose axis lies nearest to that of HSE06's largest.", "DD-PBE0": {"overlap_of_the_atoms'_spins": 0.96, "shells_with_the_same_sign_of_a": "8 of 8", "same_strongest_shell": true, "mean_change_in_the_largest_principal_value_percent": 11}, "r²SCAN": {"overlap_of_the_atoms'_spins": 0.95, "shells_with_the_same_sign_of_a": "8 of 8", "same_strongest_shell": true, "mean_change_in_the_largest_principal_value_percent": 27}, "PBEsol": {"overlap_of_the_atoms'_spins": 0.88, "shells_with_the_same_sign_of_a": "8 of 8", "same_strongest_shell": true, "mean_change_in_the_largest_principal_value_percent": 38}}, "host_crystal": {"space_group": "P6_3mc", "primitive_cell_Å": ["3.0779 0.0000 0.0000", "-1.5390 2.6655 0.0000", "0.0000 0.0000 10.0772"], "supercell_matrix": [[0, 4, 0], [2, -1, -1], [-5, -2, 0]], "nearest_image_Å": 12.3}, "run_times": ["a rough start in PBEsol or PBEsol+U, an HSE06 relaxation, and the couplings in HSE06 and then in the three other methods, and in PBEsol on a mesh, in VASP (160 atoms): 4,912 s on 16 vCPUs (AMD EPYC)."]}